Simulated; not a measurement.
{"formula": "C12H30Cl2N2NiO6", "space_group": "P-1", "property": "refractive index and optical absorption", "method": {"name": "r²SCAN+rVV10 by independent particles, moved to HSE06's gap, without excitons, local fields, phonons or spin–orbit coupling", "program": "dft", "known_error": "We have no test on magnets, and in our tests on 54 other crystals with direct gaps over 1.2 eV, it missed the refractive index measured below the gap by 3% on average."}, "notes": ["In a magnet one shift for all transitions is crude, and those within an ion's own shell, which colour many such crystals, are missing.", "The onsets share the error of HSE06's gap. In our tests on 44 magnetic insulators of 3d metals, HSE06 missed the measured gap, mostly an edge of absorption, by 0.7 eV on average, and was usually too wide.", "Coordinates of k are in the reciprocal axes of the conventional cell.", "The remaining notes are on the crystal's structure and ground state.", "Without a U, the gap in r²SCAN+rVV10 of a compound with moments on an open d shell can be several times too narrow.", "r²SCAN+rVV10 can choose the wrong magnetic order, or give one to a crystal that really has none."], "caution": "The crystal's structure or ground state is in some doubt; see the notes after the results.", "values": {"refractive_index_at_long_wavelengths": 1.59, "electronic_permittivity": 2.51, "refractive_index_at_589_nm": 1.6, "refractive_index_at_589_nm_by_polarisation": {"at 20° from b": 1.58, "at 17° from a": 1.6, "at 26° from c": 1.61}, "birefringence_at_long_wavelengths": 0.032, "birefringence_at_589_nm": 0.034, "abbe_number": 78, "onset_of_direct_absorption_at_1_per_μm_eV": 6.55, "onset_above_band_gap_eV": 1.32, "onset_of_direct_absorption_at_10_per_μm_eV": 6.78, "direct_absorption_at_589_nm_per_μm": 0, "efficiency_of_an_ideal_solar_cell_0.5_μm_thick_by_direct_absorption_percent": 0.0}, "structure": {"cell": {"a": 7.228, "b": 7.325, "c": 8.862, "alpha": 110.07, "beta": 102.71, "gamma": 96.44}, "sites": [["N", "2i", 0.086, 0.929, 0.2114], ["H", "2i", 0.0533, 0.9095, 0.6153], ["H", "2i", 0.0488, 0.3677, 0.9229], ["H", "2i", 0.053, 0.2836, 0.711], ["H", "2i", 0.1289, 0.7081, 0.8106], ["H", "2i", 0.1096, 0.42, 0.4292], ["H", "2i", 0.196, 0.1128, 0.4706], ["H", "2i", 0.2343, 0.5987, 0.2568], ["H", "2i", 0.2753, 0.3248, 0.3181], ["H", "2i", 0.2913, 0.7976, 0.0985], ["H", "2i", 0.303, 0.0967, 0.7632], ["H", "2i", 0.3295, 0.7501, 0.5483], ["H", "2i", 0.3745, 0.3375, 0.9226], ["H", "2i", 0.3888, 0.1822, 0.0867], ["H", "2i", 0.3873, 1.0156, 0.2796], ["H", "2i", 0.4767, 0.7297, 0.3314], ["Ni", "1a", 0, 0, 0], ["C", "2i", 0.0671, 0.2427, 0.8202], ["C", "2i", 0.0877, 0.1053, 0.3601], ["C", "2i", 0.1279, 0.2935, 0.3277], ["C", "2i", 0.2664, 0.1991, 0.87], ["C", "2i", 0.28, 0.8765, 0.2247], ["C", "2i", 0.3267, 0.7472, 0.3239], ["O", "2i", 0.0002, 0.7258, 0.829], ["O", "2i", 0.2719, 0.1106, -0.0078], ["O", "2i", 0.3004, 0.835, 0.4857], ["Cl", "2i", 0.3684, 0.6297, 0.7444]], "relaxed_in": "r²SCAN+rVV10", "starting_structure": "a measured one from the Crystallography Open Database"}, "ground_state": {"method": "r²SCAN+rVV10", "program": "dft", "energy_above_hull_meV_per_atom": 157, "magnetic_order": "ferromagnetic", "kind_of_order_is_decided_in_this_method": false}, "notes_on_the_results": {"notes": ["Every transition is moved up by 2.40 eV, which makes the least direct gap 5.98 eV, as in HSE06. The band gap in HSE06 is 5.23 eV, and without a phonon or the flip of a spin nothing is absorbed between the two.", "The transition across r²SCAN+rVV10's least direct gap, at the zone-boundary point k = (0.5, −0.5, 0), is forbidden or nearly so: its Kane energy 2|p|²/m is under 0.01 eV. No transition at that point up to 3.0 eV higher has a mean Kane energy of 1 eV.", "Direct absorption that is under 1 per μm, but can still matter in a thick piece, begins at the least direct gap of 5.98 eV.", "Some polarisation reaches 1 per μm at 6.51 eV, and at 7.00 eV all of them do, a spread of 0.49 eV. The first polarisation lies at 29° from c and the last at 12° from a, 88° apart. In between, the strongest absorption falls back to 0.95 per μm, at 6.66 eV.", "Up to 13 eV, the mean ε₂, smoothed by 0.1 eV, has a peak of 0.56 at 6.9 eV.", "The remaining notes are on the crystal's structure and ground state.", "Its volume ends 6% smaller than in the measured structure from which it began. The calculation leaves out thermal and zero-point expansion.", "The magnetic order is undecided, since the lowest states are too close to rank with confidence. The spins lie 7.2 Å or more apart and hardly couple, so they would be paramagnetic at all but the lowest temperatures."]}, "run_times": {"this_property": ["HSE06 single point with band energies (53 atoms, 18 k-points, bands at 6 k-points, spin-polarised): 75 s on 16 vCPUs (Intel Xeon).", "r²SCAN+rVV10 single point with independent-particle optics (53 atoms, 100 k-points, 197 bands, k·p interpolation between the k-points, spin-polarised): 1.8 min on 16 vCPUs (Intel Xeon).", "r²SCAN+rVV10 single point with independent-particle optics (53 atoms, 100 k-points, 1 k-point for the optics, 80 empty bands, spin-polarised): 2.2 min on 16 vCPUs (AMD EPYC).", "Together these used 83 vCPU-minutes."]}}